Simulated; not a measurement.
{"formula": "Ba2SiO4", "space_group": "Pnma", "property": "relaxed structure and ground state", "method": {"name": "r²SCAN+rVV10", "program": "dft", "in_general": "The crystal is relaxed with density functional theory in a plane-wave PAW code, using r²SCAN+rVV10, with spin. That is r²SCAN, a meta-GGA functional, with the nonlocal rVV10 term for dispersion forces. DFT starts from a learned potential's guess (PET-MAD or PET-OMat) where that lies near the starting structure, and from the starting structure too where the guess goes far. A few collinear magnetic orders are tried wherever a moment survives, and the relaxation keeps the starting symmetry unless such an order lowers it. All this is at 0 K, for perfectly ordered crystals, without zero-point energy, spin–orbit coupling or a Hubbard U."}, "values": {"volume_Å3_per_atom": 15.73, "density_g_per_cm3": 5.53, "formation_energy_eV_per_atom": -3.331, "cohesive_energy_eV_per_atom": 6.28, "band_gap_eV": 5.41, "least_direct_gap_eV": 5.41, "magnetic_order": "none"}, "structure": {"cell": {"a": 7.498, "b": 5.766, "c": 10.186}, "sites": [["Ba", "4c", 0.0101, 0.25, 0.1935], ["Ba", "4c", 0.3401, 0.25, 0.9137], ["Si", "4c", 0.271, 0.25, 0.5794], ["O", "4c", 0.1942, 0.25, 0.4279], ["O", "4c", 0.4882, 0.25, 0.5858], ["O", "8d", 0.1908, 0.0179, 0.6498]], "relaxed_in": "r²SCAN+rVV10", "starting_structure": "a calculated one from the Materials Project", "before_relaxation": {"space_group": "Pnma", "cell": {"a": 7.559, "b": 5.828, "c": 10.284}, "sites": [["Ba", "4c", 0.0081, 0.25, 0.1937], ["Ba", "4c", 0.3398, 0.25, 0.9149], ["Si", "4c", 0.2717, 0.25, 0.5801], ["O", "4c", 0.1927, 0.25, 0.4303], ["O", "4c", 0.4873, 0.25, 0.5839], ["O", "8d", 0.1935, 0.0198, 0.6509]]}}, "notes_on_the_results": {"notes": ["Relaxed Ba₂SiO₄: space group Pnma, 28 atoms in the primitive cell, 15.73 Å³ per atom, 5.53 g/cm³", "Neighbours: Ba1 has 9 O at 2.67 to 3.08 Å. Ba2 has 10 O at 2.64 to 3.20 Å [1 more O at 3.52 Å]. Si has 4 O (3 at 1.63 and 1 at 1.65 Å) [SiO₄ tetrahedron, angles 106 to 113°]. O1 has 1 Si at 1.65 Å and 5 Ba at 2.67 to 3.11 Å. O2 has 1 Si at 1.63 Å and 4 Ba (1 at 2.64, 1 at 2.85 and 2 at 3.08 Å). O3 has 1 Si at 1.63 Å and 5 Ba at 2.68 to 3.20 Å. The shortest Ba–Si distance is 3.23 Å and Ba–Ba 3.77 Å.", "Formation energy: −3.331 eV per atom, from bcc Ba (space group Im-3m), Si (space group Fd-3m) and O₂ molecules.", "Magnetism: no moments survive from a start with parallel spins.", "Band gap (r²SCAN+rVV10): 5.41 eV, direct, at Γ."]}, "run_times": {"this_calculation": ["r²SCAN+rVV10 single point, 2 runs (28 atoms): 13 s (90 k-points) and 15 s (24 k-points, spin-polarised) on 16 vCPUs.", "r²SCAN+rVV10 relaxation (28 atoms, 24 k-points, 7 steps): 74 s on 16 vCPUs (Intel Xeon).", "r²SCAN+rVV10 single point with band energies (28 atoms, 24 k-points, bands at 57 k-points): 12 s on 16 vCPUs (AMD EPYC).", "r²SCAN+rVV10 single point with band energies (28 atoms, 24 k-points, bands at 4 k-points): 28 s on 4 vCPUs (Intel Xeon).", "Together these used 32 vCPU-minutes."]}}